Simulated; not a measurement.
{"formula": "K3LiIrO4", "space_group": "C2/c", "property": "Mössbauer parameters", "of": {"nucleus": "193Ir"}, "method": {"name": "r²SCAN", "program": "dft", "known_error": "These runs use the DFT code's usual PAW data, as the ground state did."}, "notes": ["The hyperfine field rests on the calculated magnetic order, leaves out its orbital and dipolar parts, which can be as large, and isn't given as a value. It has hardly been tested at this nucleus, and may be several times off.", "Spin–orbit coupling is left out, which can move the gradients at and beside Ir. In our tests it moved some heavy elements' by next to nothing, and Bi's in Bi₂Se₃ by over half.", "The gradients are those of the magnetic state, whose order, uneven filling of the orbitals or slight distortion can give a site a gradient or an asymmetry that the structure's symmetry forbids.", "The gradient at Ir depends on how its open d shell is filled, which spin–orbit coupling, left out here, can change. In our tests on four salts of Fe with nearly degenerate d orbitals, the splittings were mostly 1.6 to 3 times too large.", "The remaining notes are on the crystal's structure and ground state.", "With spin–orbit coupling a gap in r²SCAN is usually too narrow, so it needn't be nearer the real one than the gap without.", "The magnetic orders were compared without spin–orbit coupling, which is strong on Ir, and can change which is lowest.", "r²SCAN can choose the wrong magnetic order, or give one to a crystal that really has none."], "caution": "The crystal's structure or ground state is in some doubt; see the notes after the results.", "values": {"sites": {"Ir": {"isomer_shift_mm_per_s": 1.88, "quadrupole_splitting_mm_per_s": 8.11, "Vzz_1e21_V_per_m2": 52.5, "asymmetry": 0.1, "Vzz_axis": "at 90° to its shortest bond (to O)", "contact_hyperfine_field_T": null}}}, "structure": {"cell": {"a": 10.671, "b": 9.657, "c": 5.876, "beta": 104.23}, "sites": [["K", "4e", 0, 0.0953, 0.25], ["K", "8f", 0.1545, 0.4111, 0.4751], ["Li", "4e", 0, 0.7691, 0.25], ["Ir", "4c", 0.25, 0.25, 0], ["O", "8f", 0.0886, 0.3237, 0.0296], ["O", "8f", 0.1575, 0.1381, 0.7436]], "relaxed_in": "r²SCAN", "starting_structure": "a calculated one from the Materials Project"}, "ground_state": {"method": "r²SCAN", "program": "dft", "energy_above_hull_meV_per_atom": 0, "magnetic_order": "antiferromagnetic"}, "notes_on_the_results": {"notes": ["The parameters are for atoms at rest. Velocities are for the γ ray of 73 keV. The splitting has the sign of eQVzz, for the ground level's tabulated quadrupole moment Q of +751 mb (Stone, IAEA, INDC(NDS)-0833, 2021).", "At Ir the calculation gives a contact hyperfine field of size 82.5 T.", "By Löwdin's projections in the DFT code, Ir's d orbitals hold 7.01 electrons, and dxy + dx²−y² − (dxz + dyz)/2 − dz² is −0.78, with z along the axis of Vzz. These counts move charge from anions to cations, so they compare only between sites with like neighbours, and to about 0.03 electron. A positive imbalance makes Vzz more positive, but uneven p orbitals, which aren't counted, often outweigh it.", "The isomer shift is against Ir metal, from the density at the nucleus by a straight line that is fitted to the measured shifts of 7 sites. So few sites make the known error itself unsure, and five of them are complex ions, which we calculated in salts of our own choice.", "The remaining notes are on the crystal's structure and ground state.", "The ground state's band edges weren't searched for again with spin–orbit coupling, so its gap with that may be too wide.", "Without a U, the gap in r²SCAN of a compound with moments on an open d shell can be several times too narrow."]}, "run_times": {"this_property": ["r²SCAN single point with electric field gradients (36 atoms, 72 k-points, spin-polarised): 53 s on 16 vCPUs (Intel Xeon).", "r²SCAN single point (36 atoms, 72 k-points, spin-polarised): 42 s on 16 vCPUs (AMD EPYC).", "Together these used 25 vCPU-minutes."]}}